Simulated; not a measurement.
{"formula": "HgSe", "space_group": "P3_221", "property": "band gap under pressure", "method": {"name": "r²SCAN+rVV10, from cells of slightly less and more volume with the shape and atoms relaxed, at 0 K", "program": "dft", "known_error": "In our tests of r²SCAN on nine mostly stiff crystals without moments, the gap's dE/d ln V was on average 1.0 eV from the measured one and its dE/dP 7 meV per GPa, though a soft crystal's error per GPa can be many times that."}, "notes": ["Its molecules, chains or layers are only weakly bound to one another, so the modulus, and any slope per GPa, is rough.", "The slopes leave out spin–orbit coupling, which can change them.", "The remaining notes are on the crystal's structure and ground state.", "Without spin–orbit coupling, a narrow gap in r²SCAN+rVV10 of a compound of Sb, Te, Hg or Tl can be too wide as well as too narrow."], "structure": {"cell": {"a": 4.298, "c": 9.795}, "sites": [["Hg", "3a", 0.304, 0, "2/3"], ["Se", "3b", 0.4857, 0, "1/6"]], "relaxed_in": "r²SCAN+rVV10", "starting_structure": "a calculated one from the Materials Project"}, "values": {"gap_slope_with_pressure_meV_per_GPa": -150, "gap_slope_with_log_volume_eV": 3.79, "least_direct_gap_slope_with_log_volume_eV": 3.51, "hydrostatic_bulk_modulus_GPa": 25.2}, "measured": ["Measured on HgSe (zinc blende, F-43m): bulk modulus 51.6 GPa (high-pressure elastic constant measurement).", "Measured on HgSe (F-43m): bulk modulus 53.8 GPa.", "Measured on HgSe (F-43m): bulk modulus 48.3 GPa."], "ground_state": {"method": "r²SCAN+rVV10", "program": "dft", "energy_above_hull_meV_per_atom": 0, "band_gap_eV": 1.03, "band_gap_with_spin_orbit_eV": 1.01, "magnetic_order": "none"}, "notes_on_the_results": {"notes": ["With 2% less and more volume (steps of 0.02 in ln V), and the shape and atoms relaxed, the pressure changes by +0.55 and −0.46 GPa, which is a bulk modulus of 25.2 GPa. Each 1% of volume changes a by 0.42% and c by 0.16%.", "The r²SCAN+rVV10 gap changes by −74 meV when squeezed and by +77 meV when stretched, so dE/d ln V is 3.79 eV and dE/dP is −150.2 meV per GPa.", "The least direct gap changes by −69 meV when squeezed and by +72 meV when stretched, so its dE/d ln V is 3.51 eV and its dE/dP is −139.2 meV per GPa."]}, "run_times": {"this_property": ["r²SCAN+rVV10 relaxation in a fixed cell, 5 runs (6 atoms, 243 k-points): from 11 s (1 step) to 21 s (6 steps) on 16 vCPUs, summing to 74 s.", "r²SCAN+rVV10 single point with band energies, 3 runs (6 atoms, bands at 35 k-points): from 11 s (81 k-points) to 31 s (243 k-points) on 4 vCPUs, summing to 63 s.", "Together these used 24 vCPU-minutes."]}}